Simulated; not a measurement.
{"formula": "CaAc2ZrO6", "space_group": "P2_1/c", "property": "orbital make-up of the electronic states", "method": {"name": "r²SCAN, with Löwdin's projections of the states", "program": "our DFT code", "known_error": "In our tests on 61 crystals, our DFT code and VASP agreed within 0.05 eV on a centre and 1 point on a share nine times in ten, but another choice of orbitals often changes a share by 10 to 60% of itself, and typically moves a centre by 0.1 eV, or by 0.3 for an early metal's d and 0.7 for a metal's p."}, "notes": ["Our DFT code projects the states on free atoms' orbitals, made orthogonal by Löwdin's method, and our own script averages over energy, so counts and shares are approximate.", "A shell's centre is the mean energy of the middle 80% of its filled states, over all its element's atoms, and its marks are the means around their 10% and 90% points. Its count includes its share of the bonds, so a formally empty shell has one too.", "What a shell has below the lowest energy that is counted, as in the 2s bands of N, O and F, is left out, so its count can be short.", "Energies are from the valence-band top, and states are counted down to −12 eV. A shell may have gaps between its marks, so its centre is a mean and needn't be a level. Weight in a distant band can pull a mark far out, and the centre too.", "The shares of the highest filled and the lowest empty state are means over any states that are degenerate with them. Those within 0.3 eV can differ, since a flatter band nearby can outweigh that state.", "The rest of the states lies in shells that aren't named, such as most elements' outer s, or in no orbital, as between the atoms. Most metals' empty p shells aren't projected on, so their neighbours' counts and shares take in part of that weight.", "The empty d shell of Ca is projected on for the shares, and not for the counts.", "The d shells of Ca and Ac are wide enough to take in part of the neighbours' states, so their weight in the filled states can be too high.", "The f shell of Ac is empty in the free atom, so its count is mixed in from other states, and its weight in the filled states depends much on the projection.", "r²SCAN puts the empty f levels of Ac too low, so their share of the lowest empty states can be too high.", "The values leave out spin–orbit coupling.", "The remaining notes are on the crystal's structure and ground state.", "The gap in r²SCAN is typically 20 to 30% too narrow, by our tests."], "values": {"filled_shells": {"Ac 6d": {"electrons_per_atom": 1.1, "centre_eV": -1.89, "lower_mark_eV": -2.9, "upper_mark_eV": -0.8}, "Ac 5f": {"electrons_per_atom": 0.4, "centre_eV": -1.33, "lower_mark_eV": -2.7, "upper_mark_eV": -0.4}, "Zr 4d": {"electrons_per_atom": 1.7, "centre_eV": -2.38, "lower_mark_eV": -3.0, "upper_mark_eV": -1.5}, "O 2p": {"electrons_per_atom": 4.9, "centre_eV": -1.36, "lower_mark_eV": -2.7, "upper_mark_eV": -0.3}}, "shares_within_0.3_eV_of_the_valence_band_top_percent": {"O 2p": 91, "Ac 6d": 2, "Ac 5f": 2, "Ca 3d": 1, "the rest": 4}, "shares_within_0.3_eV_of_the_conduction_band_bottom_percent": {"Zr 4d": 54, "Ac 6d": 16, "O 2p": 10, "Ca 3d": 9, "Ac 5f": 8, "the rest": 3}, "shares_of_the_highest_filled_state_percent": {"O 2p": 92, "Ac 6d": 1, "Ac 5f": 1, "the rest": 5}, "shares_of_the_lowest_empty_state_percent": {"Zr 4d": 55, "Ca 3d": 15, "Ac 5f": 11, "Ac 6d": 10, "O 2p": 6, "the rest": 2}}, "structure": {"cell": {"a": 5.931, "b": 6.092, "c": 10.335, "beta": 125}, "sites": [["Ca", "2a", 0, 0, 0], ["Ac", "4e", 0.2362, 0.0473, 0.7484], ["Zr", "2d", 0.5, 0, 0.5], ["O", "4e", 0.1618, 0.1894, 0.4479], ["O", "4e", 0.2523, 0.7155, 0.4398], ["O", "4e", 0.3687, 0.042, 0.2636]], "relaxed_in": "r²SCAN", "starting_structure": "a calculated one from the Alexandria database"}, "ground_state": {"method": "r²SCAN", "program": "our DFT code", "energy_above_hull_meV_per_atom": 0, "magnetic_order": "none"}, "run_times": {"this_property": ["Our DFT code, r²SCAN single point with density of states, 2 runs (20 atoms, 60 k-points, 630-point k-mesh for the density of states): 69 to 73 s each on 16 vCPUs (Intel Xeon).", "Of these, the runs added for the analysis of the shells (methods run: r²SCAN) used 19 vCPU-minutes.", "Of these, the runs added for the analysis of the band edges (methods run: r²SCAN) used 18 vCPU-minutes.", "A calculation may also rest on runs that weren't added for it."]}}